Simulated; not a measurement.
{"material": "amorphous SiO₂/largely crystalline HfO₂ with an oxide layer of 50% Al and 50% Sn", "family": "dipole layers between amorphous silica and largely crystalline hafnia", "design": {"dopant": "Al", "codopant": "Sn", "share": 50}, "added_cations_1e14_per_cm2": {"Al": 3.63, "Sn": 3.63}, "method": "Learned potentials made this structure. NEP89 quenched the two films, and PET-MAD relaxed them, and then, with every mass set to 25 u, melted the middle of the stack at 5000 K, held it at 3200 K for 4.5 ps, cooled it to 1400 K in 9 ps and then to 100 K, and relaxed it. r²SCAN at 500 eV (PAW, Γ point, dipole correction) then relaxed it for up to 12 steps, towards 0.12 eV/Å. Atoms tagged 0 stayed where the potentials put them, and those tagged 2 moved as one body. The undoped stacks' and crystalline oxides' values were calculated beforehand in the DFT code, with the same PAW files. A threshold shift is the vacuum step of a blank, which is the same stack with a layer of HfO₂, less this stack's.", "check_against_measurements": "This method missed its check: for six elements, differences between mean shifts were 0.32 V off, where 0.25 was allowed and predicting no change gives 0.44. That supports a large change's direction, and not its size. The other quantities are unchecked. Measured with Al alone, in other stacks: +40 mV for each 10¹⁴/cm² (Suarez-Segovia et al., IEEE Electron Device Letters), and +0.12 V for 0.56 nm of its oxide (Zheng et al., IEEE Transactions on Electron Devices, 2022). No measured shift was compared for Sn.", "limits": "There is no silicon channel, gate metal or fixed charge, and the layer was put at the interface by hand. The potentials have no explicit long-range electrostatics. PET-MAD's energies favour large dipoles more than r²SCAN's do, so it probably exaggerates differences between layers. The slab's free faces can set its gap. The melt's height is fixed by an assumed volume for each oxide, which the added thickness mostly repeats.", "note": "This is one small glass. Its step scatters from glass to glass by 0.6 to 1.2 V, depending on the layer, so only the mean of many is a prediction. A state's shares are as the DFT code divides it among the atoms, and another division would give other shares.", "zero_of_the_shifts": "The blank only adds HfO₂ to HfO₂, which should shift nothing, yet its vacuum step lies 0.26 ± 0.05 V from that of the stack with no layer, for an unknown cause. So the zero of these shifts is unsure by about that much, and those from the blank were mostly more negative than the measured ones.", "threshold_shift_of_all_cells_V": {"mean": 0.034, "standard_error": 0.079, "cells": 118, "mean_from_the_stack_with_no_layer": 0.298}, "r2SCAN": {"vacuum_step_hafnia_less_silica_eV": -1.83, "slab_gap_eV": 3.539, "highest_filled_state_shares": {"O": 0.95, "Si": 0.0, "Hf": 0.05, "Al": 0.0, "Sn": 0.0}, "lowest_empty_state_shares": {"O": 0.56, "Si": 0.02, "Hf": 0.11, "Al": 0.02, "Sn": 0.29}, "threshold_shift_V": 0.134, "largest_force_left_eV_per_angstrom": 0.102, "dopants": {"Al": {"effective_coordination_number": 3.94, "oxygen_bond_angstrom": 1.791, "share_of_its_oxygens_on_Si": 0.4, "share_of_its_oxygens_on_Hf": 0.53}, "Sn": {"effective_coordination_number": 5.14, "oxygen_bond_angstrom": 2.048, "share_of_its_oxygens_on_Si": 0.45, "share_of_its_oxygens_on_Hf": 0.5}}, "Si_O_Si_bridges": 39, "oxygens_on_one_Si": 18, "O_O_bonds": 0}, "structure_from_the_learned_potentials": {"cell_angstrom": [10.5, 10.5, 29.0], "elements": "O O O O O Si Si O O O O O O O Si O O Si O O O Si Si Si Si O O Si O O O Si O Si O O O O O O O Si O O O Si O Si O O Si Si O O Si O Si O O Si Si O O O Si O Si O O Si O Si O O O O Hf Hf O Hf Hf O O O O O O O O Hf O O Hf Hf O Hf O Hf Hf O O O Hf O Hf Hf O Hf O Hf O O O O Hf O Hf Hf O Hf O Hf O Hf O O O O O O O O O O O O O O O Hf Hf Hf O O O O O O Al Sn O O Sn O O Sn O Sn O Al O O O Al O Al", "tags": "0001000011000001111000010111010011111001001001101011111011010011100111102112122122111112222121222111112112221121221212221112111222121122212121121111111111111111111111", "positions_angstrom": [[8.595, 2.858, 5.288], [7.49, 2.323, 7.598], [4.572, 2.184, 7.883], [3.712, 7.015, 11.936], [8.938, 7.068, 8.54], [7.246, 3.088, 6.189], [4.482, 1.883, 6.293], [7.182, 4.684, 6.472], [7.755, 6.627, 13.149], [4.623, 0.008, 9.752], [0.291, 10.341, 7.953], [3.583, 8.041, 5.836], [9.866, 8.601, 6.246], [5.073, 6.066, 6.4], [10.054, 2.414, 5.89], [9.379, 4.476, 13.476], [1.436, 3.304, 15.037], [4.27, 1.598, 9.386], [3.323, 9.476, 13.011], [5.875, 2.416, 5.609], [7.478, 7.368, 6.438], [3.532, 6.531, 6.44], [8.811, 2.454, 8.52], [4.151, 8.069, 13.117], [6.568, 6.095, 6.975], [8.784, 3.641, 9.559], [2.645, 1.213, 9.377], [4.562, 4.98, 16.57], [2.935, 6.519, 7.961], [3.214, 5.034, 10.178], [10.207, 0.818, 5.552], [3.209, 9.513, 6.424], [0.372, 4.523, 11.404], [0.675, 8.891, 11.18], [0.392, 9.753, 12.503], [5.218, 2.675, 13.237], [8.996, 1.128, 9.47], [2.65, 5.409, 5.626], [6.499, 6.269, 8.596], [4.934, 2.536, 10.519], [4.184, 0.282, 6.048], [2.167, 3.931, 6.168], [0.863, 5.874, 9.275], [8.343, 9.506, 8.065], [10.048, 2.59, 7.5], [7.783, 6.66, 9.625], [2.341, 1.457, 17.351], [9.527, 10.202, 8.962], [8.872, 5.86, 10.627], [0.786, 3.398, 5.464], [3.773, 5.421, 11.66], [2.888, 0.214, 13.964], [9.947, 9.274, 10.181], [2.083, 9.252, 10.436], [0.061, 5.93, 10.665], [2.064, 4.099, 7.802], [3.034, 10.09, 9.44], [9.942, 2.065, 12.729], [1.741, 9.798, 5.828], [8.179, 5.423, 14.145], [8.673, 8.107, 7.27], [3.147, 9.31, 8.026], [0.519, 7.288, 11.443], [5.726, 8.317, 12.893], [7.183, 7.931, 12.34], [3.262, 2.797, 5.763], [2.335, 5.307, 8.873], [7.094, 7.617, 10.73], [8.098, 9.243, 12.561], [5.711, 3.256, 11.752], [8.958, 6.06, 15.42], [0.245, 10.005, 6.362], [3.874, 2.738, 23.645], [5.067, 2.598, 20.018], [5.138, 6.156, 20.024], [1.432, 2.737, 23.706], [9.242, 1.088, 19.483], [2.582, 4.486, 23.28], [9.082, 7.986, 21.691], [9.264, 0.11, 13.274], [10.493, 6.236, 22.181], [9.122, 9.741, 23.642], [2.592, 6.386, 19.437], [10.224, 6.183, 20.093], [10.024, 9.769, 20.011], [4.703, 0.637, 17.945], [1.08, 7.45, 15.742], [9.122, 2.741, 23.644], [6.68, 2.738, 23.699], [2.58, 0.986, 23.279], [6.361, 0.989, 21.88], [5.023, 9.743, 20.154], [7.828, 4.488, 23.273], [3.497, 4.633, 19.639], [1.432, 9.735, 23.704], [10.495, 2.738, 22.175], [9.084, 0.994, 21.688], [0.763, 2.606, 16.984], [3.436, 1.162, 19.578], [10.233, 2.745, 20.072], [4.659, 4.113, 17.995], [7.238, 0.939, 19.284], [2.581, 7.985, 23.281], [7.411, 8.184, 19.221], [10.228, 6.313, 16.81], [5.243, 6.239, 22.171], [6.357, 4.489, 21.882], [7.828, 7.987, 23.273], [4.052, 0.598, 15.072], [6.452, 2.754, 18.463], [3.834, 0.989, 21.694], [2.728, 9.09, 16.866], [6.681, 6.239, 23.697], [3.874, 9.741, 23.651], [6.478, 6.426, 18.511], [3.832, 7.992, 21.694], [9.355, 7.921, 19.527], [7.831, 0.989, 23.271], [1.11, 0.987, 21.89], [10.496, 9.736, 22.175], [3.234, 5.891, 16.652], [9.23, 4.451, 19.372], [2.455, 2.933, 19.549], [5.244, 2.738, 22.172], [9.518, 10.084, 15.187], [7.174, 4.517, 19.223], [9.72, 2.485, 15.643], [1.108, 4.489, 21.894], [1.434, 6.236, 23.712], [3.877, 6.239, 23.648], [10.227, 0.754, 17.534], [6.682, 9.739, 23.699], [1.579, 0.026, 14.937], [2.512, 9.861, 19.565], [9.079, 4.494, 21.689], [3.83, 4.492, 21.691], [9.122, 6.238, 23.653], [6.632, 2.369, 16.446], [1.109, 7.982, 21.892], [6.215, 9.745, 18.483], [5.243, 9.739, 22.176], [3.559, 8.172, 19.593], [7.284, 3.008, 11.78], [6.359, 7.989, 21.882], [5.93, 5.848, 16.698], [2.92, 4.673, 12.809], [7.034, 4.384, 14.466], [7.644, 1.377, 14.266], [2.862, 7.467, 15.957], [9.134, 3.574, 11.507], [5.305, 4.835, 11.684], [0.22, 4.492, 17.69], [0.624, 9.485, 16.356], [2.627, 1.554, 13.083], [10.234, 8.232, 17.701], [8.314, 1.072, 16.16], [8.655, 6.229, 18.178], [3.273, 3.175, 13.987], [7.409, 10.052, 16.967], [10.364, 3.122, 14.118], [4.503, 3.833, 15.408], [5.037, 8.06, 18.149], [3.862, 7.505, 14.578], [3.474, 0.268, 16.679], [8.6, 2.72, 18.223], [6.441, 2.758, 14.644]]}, "structure_after_r2SCAN": {"cell_angstrom": [10.5, 10.5, 29.0], "elements": "O O O O O Si Si O O O O O O O Si O O Si O O O Si Si Si Si O O Si O O O Si O Si O O O O O O O Si O O O Si O Si O O Si Si O O Si O Si O O Si Si O O O Si O Si O O Si O Si O O O O Hf Hf O Hf Hf O O O O O O O O Hf O O Hf Hf O Hf O Hf Hf O O O Hf O Hf Hf O Hf O Hf O O O O Hf O Hf Hf O Hf O Hf O Hf O O O O O O O O O O O O O O O Hf Hf Hf O O O O O O Al Sn O O Sn O O Sn O Sn O Al O O O Al O Al", "tags": "0001000011000001111000010111010011111001001001101011111011010011100111102112122122111112222121222111112112221121221212221112111222121122212121121111111111111111111111", "positions_angstrom": [[8.595, 2.858, 5.288], [7.49, 2.323, 7.598], [4.572, 2.184, 7.883], [3.628, 7.005, 11.928], [8.938, 7.068, 8.54], [7.246, 3.088, 6.189], [4.482, 1.883, 6.293], [7.182, 4.684, 6.472], [7.629, 6.6, 13.115], [4.588, 0.023, 9.767], [0.291, 10.341, 7.953], [3.583, 8.041, 5.836], [9.866, 8.601, 6.246], [5.073, 6.066, 6.4], [10.054, 2.414, 5.89], [9.269, 4.455, 13.438], [1.322, 3.264, 14.998], [4.231, 1.602, 9.369], [3.228, 9.464, 12.975], [5.875, 2.416, 5.609], [7.478, 7.368, 6.438], [3.532, 6.531, 6.44], [8.811, 2.454, 8.52], [4.069, 8.069, 13.091], [6.568, 6.095, 6.975], [8.753, 3.657, 9.538], [2.61, 1.21, 9.346], [4.44, 4.953, 16.486], [2.935, 6.519, 7.961], [3.193, 5.014, 10.182], [10.207, 0.818, 5.552], [3.209, 9.513, 6.424], [0.331, 4.508, 11.399], [0.651, 8.874, 11.167], [0.338, 9.733, 12.492], [5.122, 2.634, 13.185], [9.003, 1.132, 9.474], [2.65, 5.409, 5.626], [6.499, 6.269, 8.596], [4.854, 2.568, 10.496], [4.184, 0.282, 6.048], [2.167, 3.931, 6.168], [0.862, 5.875, 9.282], [8.343, 9.506, 8.065], [10.048, 2.59, 7.5], [7.773, 6.663, 9.614], [2.197, 1.417, 17.301], [9.527, 10.202, 8.962], [8.853, 5.86, 10.623], [0.786, 3.398, 5.464], [3.712, 5.413, 11.668], [2.751, 0.204, 13.897], [9.921, 9.258, 10.176], [2.056, 9.251, 10.427], [0.045, 5.922, 10.663], [2.064, 4.099, 7.802], [3.008, 10.091, 9.433], [9.852, 2.049, 12.684], [1.741, 9.798, 5.828], [8.057, 5.391, 14.097], [8.673, 8.107, 7.27], [3.147, 9.31, 8.026], [0.501, 7.276, 11.448], [5.638, 8.33, 12.849], [7.094, 7.918, 12.31], [3.262, 2.797, 5.763], [2.335, 5.307, 8.873], [7.053, 7.611, 10.704], [8.027, 9.213, 12.539], [5.642, 3.26, 11.73], [8.832, 6.027, 15.373], [0.245, 10.005, 6.362], [3.719, 2.712, 23.569], [4.936, 2.572, 19.935], [5.008, 6.139, 19.943], [1.277, 2.711, 23.63], [9.093, 1.052, 19.414], [2.427, 4.46, 23.204], [8.927, 7.96, 21.615], [9.194, 0.08, 13.216], [10.338, 6.21, 22.105], [8.968, 9.715, 23.565], [2.47, 6.347, 19.364], [10.072, 6.159, 20.016], [9.875, 9.739, 19.941], [4.566, 0.597, 17.855], [0.949, 7.417, 15.684], [8.967, 2.715, 23.568], [6.526, 2.712, 23.622], [2.426, 0.96, 23.203], [6.207, 0.963, 21.804], [4.886, 9.722, 20.068], [7.673, 4.462, 23.196], [3.377, 4.593, 19.561], [1.277, 9.709, 23.628], [10.34, 2.712, 22.099], [8.929, 0.969, 21.612], [0.626, 2.566, 16.935], [3.307, 1.114, 19.499], [10.087, 2.712, 19.994], [4.547, 4.085, 17.907], [7.096, 0.89, 19.199], [2.426, 7.959, 23.205], [7.265, 8.156, 19.138], [10.098, 6.275, 16.752], [5.088, 6.213, 22.095], [6.202, 4.463, 21.806], [7.673, 7.961, 23.197], [3.901, 0.626, 15.005], [6.324, 2.718, 18.377], [3.679, 0.963, 21.618], [2.589, 9.067, 16.782], [6.526, 6.213, 23.621], [3.72, 9.715, 23.575], [6.348, 6.392, 18.422], [3.678, 7.966, 21.618], [9.206, 7.898, 19.453], [7.676, 0.963, 23.195], [0.955, 0.961, 21.814], [10.342, 9.71, 22.098], [3.106, 5.856, 16.573], [9.09, 4.423, 19.3], [2.338, 2.901, 19.477], [5.089, 2.712, 22.096], [9.398, 10.021, 15.126], [7.035, 4.49, 19.145], [9.6, 2.43, 15.582], [0.953, 4.463, 21.818], [1.279, 6.21, 23.636], [3.722, 6.213, 23.572], [10.083, 0.715, 17.467], [6.527, 9.713, 23.623], [1.444, 0.008, 14.876], [2.388, 9.816, 19.482], [8.924, 4.468, 21.613], [3.675, 4.466, 21.615], [8.968, 6.212, 23.577], [6.506, 2.315, 16.37], [0.955, 7.957, 21.816], [6.075, 9.706, 18.392], [5.088, 9.713, 22.1], [3.438, 8.127, 19.517], [7.216, 3.036, 11.737], [6.204, 7.963, 21.806], [5.801, 5.83, 16.609], [2.843, 4.664, 12.805], [6.924, 4.343, 14.433], [7.535, 1.342, 14.189], [2.735, 7.438, 15.891], [9.08, 3.578, 11.473], [5.244, 4.842, 11.719], [0.079, 4.456, 17.62], [0.498, 9.447, 16.289], [2.483, 1.536, 13.007], [10.092, 8.205, 17.634], [8.185, 1.018, 16.076], [8.515, 6.202, 18.101], [3.16, 3.125, 13.933], [7.267, 10.007, 16.873], [10.252, 3.099, 14.078], [4.383, 3.792, 15.348], [4.898, 8.028, 18.052], [3.795, 7.516, 14.56], [3.323, 0.248, 16.604], [8.458, 2.689, 18.16], [6.336, 2.715, 14.579]]}, "run_times": ["melt and quench of 2 cells with the learned potential PET-MAD, 64 runs (166 atoms): 2,218 to 4,771 s each on 4 vCPUs (AMD EPYC, Intel Xeon).", "r²SCAN relaxation, 128 runs (166 atoms): 93 to 1,556 s each on 16 vCPUs (AMD EPYC, Intel Xeon).", "HSE06 single point, 4 runs (166 atoms): 420 to 564 s each on 16 vCPUs (AMD EPYC)."]}